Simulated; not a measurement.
{"formula": "CH6N6O", "space_group": "P2_1/c", "property": "effective masses", "method": {"name": "r²SCAN+rVV10 without spin–orbit coupling or phonons, as the bare bands' conductivity masses, averaged over each edge's carriers at 300 K", "program": "The DFT code and BoltzTraP2 26.3.1"}, "notes": ["A carrier's mass is the harmonic mean over directions.", "The distance to the next band is the least at one k-point, among the states within 0.1 eV of the edge.", "A density-of-states mass gives the effective density of states at 300 K, and can lie under the conductivity mass where a band isn't parabolic.", "Values are capped at 50 mₑ. A heavier mass is only rough, and the interpolation's noise can make it far too light.", "Coordinates of k are in the reciprocal axes of the conventional cell.", "The remaining notes are on the crystal's structure and ground state.", "In a crystal of molecules, the gap in r²SCAN+rVV10 was typically 35 to 45% narrower than by G₀W₀ in our tests."], "structure": {"cell": {"a": 10.523, "b": 6.594, "c": 6.577, "beta": 102}, "sites": [["C", "4e", 0.2014, 0.2099, 0.3234], ["H", "4e", 0.0303, 0.7381, 0.0916], ["H", "4e", 0.1151, 0.6226, 0.443], ["H", "4e", 0.1192, 0.6186, 0.9482], ["H", "4e", 0.1937, 0.7382, 0.6534], ["H", "4e", 0.4092, 0.598, 0.7224], ["H", "4e", 0.4008, 0.6252, 0.9677], ["O", "4e", 0.0976, 0.1107, 0.3091], ["N", "4e", 0.1141, 0.7501, 0.0335], ["N", "4e", 0.2193, 0.0878, 0.8324], ["N", "4e", 0.3224, 0.1281, 0.3347], ["N", "4e", 0.3506, 0.5764, 0.8264], ["N", "4e", 0.3479, 0.054, 0.8473], ["N", "4e", 0.4115, 0.2213, 0.8498]], "relaxed_in": "r²SCAN+rVV10", "starting_structure": "a measured one from the Crystallography Open Database"}, "values": {"electron_mass_mₑ": 7.1, "electron_masses_by_direction_mₑ": {"along b": 2.8, "along c": 16, "normal to the bc plane": "over 50"}, "electron_density_of_states_mass_mₑ": 12, "effective_density_of_conduction_states_at_300_K_per_cm3": 1e+21, "conduction_bottom_at": "zone-boundary point k = (0.5, 0.5, −0.5)", "distance_to_the_next_conduction_band_eV": 0.0, "hole_mass_mₑ": 8.4, "hole_masses_by_direction_mₑ": {"along b": 4.8, "along c": 7.5, "normal to the bc plane": "over 50"}, "hole_density_of_states_mass_mₑ": 6.3, "effective_density_of_valence_states_at_300_K_per_cm3": 3.9e+20, "valence_top_at": "zone-boundary point k = (0.5, 0, 0)", "distance_to_the_next_valence_band_eV": 0.02}, "ground_state": {"method": "r²SCAN+rVV10", "program": "dft", "energy_above_hull_meV_per_atom": 215, "magnetic_order": "none"}, "notes_on_the_results": {"notes": ["Electrons, whose edge lies at the zone-boundary point k = (0.5, 0.5, −0.5): 2.78 mₑ along b, 16.4 along c and 590 normal to the bc plane, with a harmonic mean of 7.09. Their density-of-states mass, with all bands and valleys, is 11.9 mₑ. Two bands meet at the edge, to within 5 meV.", "Holes, whose edge lies at the zone-boundary point k = (0.5, 0, 0): 4.81 mₑ along b, 7.52 along c and 57 normal to the bc plane, with a harmonic mean of 8.37. Their density-of-states mass, with all bands and valleys, is 6.27 mₑ. At the edge's own wavevector, the next band lies 0.14 eV lower. Among the states within 0.1 eV of the edge, that vertical distance falls to about 0.02 eV.", "The remaining notes are on the crystal's structure and ground state.", "Its volume ends 6% smaller than in the measured structure from which it began. The calculation leaves out thermal and zero-point expansion."], "on_the_method": {"known_error": "We have no test on crystals of molecules or on bands as narrow as its electrons' and holes', whose masses depend strongly on the functional, and whose real carriers often hop as small polarons."}}, "run_times": {"this_property": ["r²SCAN+rVV10 single point with band energies, 6 runs (56 atoms, 24 k-points): from 7 s (bands at 1 k-point) to 42 s (bands at 320 k-points) on 16 vCPUs (AMD EPYC), summing to 2.5 min.", "BoltzTraP2, band interpolation and Boltzmann transport (56 atoms, 8 bands, 471 irreducible k-points): 5 s on 4 vCPUs (AMD EPYC).", "Together these used 40 vCPU-minutes."]}}